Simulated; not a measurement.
{"formula": "LaNi2In", "space_group": "Pmma", "property": "electric field gradients and quadrupole couplings", "method": {"name": "r²SCAN", "program": "our DFT code", "known_error": "In our tests on 74 crystals, 83 quadrupole couplings of various elements lay typically 10% from the measured ones, and within 25% four times in five, though small ones can be far off."}, "notes": ["The gradients are for atoms at rest. Vzz is the tensor's principal value of largest size. A coupling is the size of eQVzz/h, for the isotope's tabulated quadrupole moment Q (Stone, IAEA, INDC(NDS)-0833, 2021). A site's number counts its element's sites in the structure's order.", "Spin–orbit coupling is left out, which can move the gradients at and beside In. In our tests it moved some heavy elements' by next to nothing, and Bi's in Bi₂Se₃ by over half."], "caution": "Some of these results are doubtful; see the notes after them.", "structure": {"cell": {"a": 5.264, "b": 4.108, "c": 7.153}, "sites": [["La", "2e", 0.25, 0, 0.2719], ["Ni", "2b", 0, 0.5, 0], ["Ni", "2e", 0.25, 0, 0.8942], ["In", "2f", 0.25, 0.5, 0.6645]], "relaxed_in": "r²SCAN", "starting_structure": "a calculated one from the Materials Project"}, "values": {"sites": {"La": {"Vzz_1e21_V_per_m2": -3.45, "asymmetry": 0.16, "isotope": "139La", "quadrupole_coupling_size_MHz": 17.2, "highest_NQR_line_MHz": 3.67}, "Ni1": {"Vzz_1e21_V_per_m2": 2.23, "asymmetry": 0.53, "isotope": "61Ni", "quadrupole_coupling_size_MHz": 8.75, "highest_NQR_line_MHz": 4.58}, "Ni2": {"Vzz_1e21_V_per_m2": -2.83, "asymmetry": 0.65, "isotope": "61Ni", "quadrupole_coupling_size_MHz": 11.1, "highest_NQR_line_MHz": 5.93}, "In": {"Vzz_1e21_V_per_m2": 6.23, "asymmetry": 0.04, "Vzz_axis": "along a", "isotope": "115In", "quadrupole_coupling_size_MHz": 116, "highest_NQR_line_MHz": 19.4}}}, "ground_state": {"method": "r²SCAN", "program": "our DFT code", "energy_above_hull_meV_per_atom": 4, "magnetic_order": "none"}, "notes_on_the_results": {"notes": ["By Löwdin's projections, In's p orbital along the axis of Vzz holds 0.73 electrons, and the two across it 0.80 each on average. These counts move charge from anions to cations, so they compare only between sites with like neighbours, and to about 0.03 electron. So small an imbalance says little about the gradient.", "The gradient at Ni1 and Ni2 is less sure than the known error says. In our repeats of gradients over 0.3 × 10²¹ V/m² that passed our other checks, our DFT code's and VASP's sizes differed by over a quarter at 17 of 48 sites of Ni and 12 of 44 of Ir, against 4% of all others.", "At La, Ni1 and Ni2, a coarser mesh of k-points may change the gradient by up to a quarter, or by 0.04 × 10²¹ V/m² where it is small."]}, "run_times": {"this_property": ["Our DFT code, r²SCAN single point with electric field gradients, 2 runs (8 atoms): 32 s (1,188 k-points) and 39 s (2,464 k-points) on 16 vCPUs (Intel Xeon).", "Our DFT code, r²SCAN single point (8 atoms, 560 k-points): 26 s on 4 vCPUs (AMD EPYC).", "Together these used 21 vCPU-minutes."]}}